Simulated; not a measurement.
{"series": "Core levels after a step on hydroxylated α-Al₂O₃(0001), with 15.3 bridging OH per nm²: Zr(NMe₂)₄ loses one NMe₂ after another, the first as it arrives from the gas", "what_changes": "the number of ligands already lost", "about": "These values are gathered from the members' own records, and the series may have further members that aren't given here. A pair of members is compared in the methods that have both. The methods disagree on it if two put it in opposite orders, each by more than any stated margin, and it's otherwise too close to tell if one is within that margin. Signs are counted likewise. A percentage is null where the mean size is within the margin. Agreement between methods doesn't show that they're right.", "quantities": [{"quantity": "Zr 3d5/2 binding energy from the clean face's vacuum level, in eV", "methods_and_checks": ["Plane-wave PAW DFT in VASP 6.6.1, as the difference of total energies with and without a core hole, corrected on a surface for the hole's periodic images. Each functional takes the same structure, which r²SCAN+rVV10 in our DFT code relaxed, mostly from a learned potential's proposal. Each element's binding energies are tied to one measured line, so the functionals' agreement on their size shows little, and it's their changes between members that test them. The runs have a frozen core, and on our test molecules r²SCAN's 2p shifts of Al, Si, P and S were on average 6 to 7% larger than all-electron PySCF's, by up to 0.6 eV, and some metals' were off by as large a share or more. A small shift whose initial- and final-state parts nearly cancel can be off by a larger one. A member with unlike atoms of an element gives the sort that its note names. Unless the quantity names an element, that atom can be of another element from one member to the next, as the one that binds comes first. Outside metals each face has its own zero, its vacuum level, so a change of binding energy between faces includes that of their potentials, and spectra wouldn't show it as it stands. Members can differ in their site and coverage, and their own records have the known errors."], "members": [{"member": "0", "note": "3d5/2 of Zr in C6H18N3Zr, bonded to 3 N, and to 3 O of the surface; its sort is unchecked against measurements", "r²SCAN": 184.56, "HSE06": 184.56, "PBEsol": 184.24}, {"member": "1", "note": "3d5/2 of Zr in C4H12N2Zr, bonded to 2 N, and to 3 O of the surface; its sort is unchecked against measurements", "r²SCAN": 184.9, "HSE06": 184.92, "PBEsol": 184.58}], "agreement": {"margin": 0.1, "all methods": {"on_each_member's_sign": {"agree": 2, "disagree": 0}, "on_each_pair's_order": {"agree": 1, "disagree": 0}}, "HSE06 against r²SCAN": {"on_each_member's_sign": {"agree": 2, "disagree": 0}, "on_each_pair's_order": {"agree": 1, "disagree": 0}, "mean_difference": 0.01, "mean_absolute_difference_as_percent_of_the_mean_size": 0.0, "mean_absolute_difference_in_changes_between_members_as_percent_of_their_mean_size": 5.9}, "PBEsol against r²SCAN": {"on_each_member's_sign": {"agree": 2, "disagree": 0}, "on_each_pair's_order": {"agree": 1, "disagree": 0}, "mean_difference": -0.32, "mean_absolute_difference_as_percent_of_the_mean_size": 0.2, "mean_absolute_difference_in_changes_between_members_as_percent_of_their_mean_size": 0.0}}}, {"quantity": "N 1s binding energy from the clean face's vacuum level, in eV", "methods_and_checks": ["Plane-wave PAW DFT in VASP 6.6.1, as the difference of total energies with and without a core hole, corrected on a surface for the hole's periodic images. Each functional takes the same structure, which r²SCAN+rVV10 in our DFT code relaxed, mostly from a learned potential's proposal. Each element's binding energies are tied to one measured line, so the functionals' agreement on their size shows little, and it's their changes between members that test them. The runs have a frozen core, and on our test molecules r²SCAN's 2p shifts of Al, Si, P and S were on average 6 to 7% larger than all-electron PySCF's, by up to 0.6 eV, and some metals' were off by as large a share or more. A small shift whose initial- and final-state parts nearly cancel can be off by a larger one. A member with unlike atoms of an element gives the sort that its note names. Unless the quantity names an element, that atom can be of another element from one member to the next, as the one that binds comes first. Outside metals each face has its own zero, its vacuum level, so a change of binding energy between faces includes that of their potentials, and spectra wouldn't show it as it stands. Members can differ in their site and coverage, and their own records have the known errors."], "members": [{"member": "0", "note": "1s of N in C6H18N3Zr, bonded to 2 C and Zr; its sort is unchecked against measurements", "r²SCAN": 401.38, "HSE06": 401.38, "PBEsol": 401.56}, {"member": "1", "note": "1s of N in C4H12N2Zr, bonded to 2 C and Zr; its sort is unchecked against measurements", "r²SCAN": 401.58, "HSE06": 401.63, "PBEsol": 401.77}], "agreement": {"margin": 0.1, "all methods": {"on_each_member's_sign": {"agree": 2, "disagree": 0}, "on_each_pair's_order": {"agree": 1, "disagree": 0}}, "HSE06 against r²SCAN": {"on_each_member's_sign": {"agree": 2, "disagree": 0}, "on_each_pair's_order": {"agree": 1, "disagree": 0}, "mean_difference": 0.025, "mean_absolute_difference_as_percent_of_the_mean_size": 0.0, "mean_absolute_difference_in_changes_between_members_as_percent_of_their_mean_size": 25.0}, "PBEsol against r²SCAN": {"on_each_member's_sign": {"agree": 2, "disagree": 0}, "on_each_pair's_order": {"agree": 1, "disagree": 0}, "mean_difference": 0.185, "mean_absolute_difference_as_percent_of_the_mean_size": 0.0, "mean_absolute_difference_in_changes_between_members_as_percent_of_their_mean_size": 5.0}}}, {"quantity": "C 1s binding energy from the clean face's vacuum level, in eV", "methods_and_checks": ["Plane-wave PAW DFT in VASP 6.6.1, as the difference of total energies with and without a core hole, corrected on a surface for the hole's periodic images. Each functional takes the same structure, which r²SCAN+rVV10 in our DFT code relaxed, mostly from a learned potential's proposal. Each element's binding energies are tied to one measured line, so the functionals' agreement on their size shows little, and it's their changes between members that test them. The runs have a frozen core, and on our test molecules r²SCAN's 2p shifts of Al, Si, P and S were on average 6 to 7% larger than all-electron PySCF's, by up to 0.6 eV, and some metals' were off by as large a share or more. A small shift whose initial- and final-state parts nearly cancel can be off by a larger one. A member with unlike atoms of an element gives the sort that its note names. Unless the quantity names an element, that atom can be of another element from one member to the next, as the one that binds comes first. Outside metals each face has its own zero, its vacuum level, so a change of binding energy between faces includes that of their potentials, and spectra wouldn't show it as it stands. Members can differ in their site and coverage, and their own records have the known errors."], "members": [{"member": "0", "note": "1s of C in C6H18N3Zr, bonded to 3 H and N; its sort is unchecked against measurements", "r²SCAN": 289.4, "HSE06": 289.39, "PBEsol": 289.39}, {"member": "1", "note": "1s of C in C4H12N2Zr, bonded to 3 H and N; its sort is unchecked against measurements", "r²SCAN": 289.78, "HSE06": 289.8, "PBEsol": 289.74}], "agreement": {"margin": 0.1, "all methods": {"on_each_member's_sign": {"agree": 2, "disagree": 0}, "on_each_pair's_order": {"agree": 1, "disagree": 0}}, "HSE06 against r²SCAN": {"on_each_member's_sign": {"agree": 2, "disagree": 0}, "on_each_pair's_order": {"agree": 1, "disagree": 0}, "mean_difference": 0.005, "mean_absolute_difference_as_percent_of_the_mean_size": 0.0, "mean_absolute_difference_in_changes_between_members_as_percent_of_their_mean_size": 7.9}, "PBEsol against r²SCAN": {"on_each_member's_sign": {"agree": 2, "disagree": 0}, "on_each_pair's_order": {"agree": 1, "disagree": 0}, "mean_difference": -0.025, "mean_absolute_difference_as_percent_of_the_mean_size": 0.0, "mean_absolute_difference_in_changes_between_members_as_percent_of_their_mean_size": 7.9}}}, {"quantity": "shift from the substrate's own line, of a surface atom that the species has changed, in eV", "methods_and_checks": ["Plane-wave PAW DFT in VASP 6.6.1, as the difference of total energies with and without a core hole, corrected on a surface for the hole's periodic images. Each functional takes the same structure, which r²SCAN+rVV10 in our DFT code relaxed, mostly from a learned potential's proposal. Each element's binding energies are tied to one measured line, so the functionals' agreement on their size shows little, and it's their changes between members that test them. The runs have a frozen core, and on our test molecules r²SCAN's 2p shifts of Al, Si, P and S were on average 6 to 7% larger than all-electron PySCF's, by up to 0.6 eV, and some metals' were off by as large a share or more. A small shift whose initial- and final-state parts nearly cancel can be off by a larger one. A member with unlike atoms of an element gives the sort that its note names. Unless the quantity names an element, that atom can be of another element from one member to the next, as the one that binds comes first. Outside metals each face has its own zero, its vacuum level, so a change of binding energy between faces includes that of their potentials, and spectra wouldn't show it as it stands. Members can differ in their site and coverage, and their own records have the known errors."], "members": [{"member": "0", "note": "1s of surface O bonded to 2 Al, and to Zr of the species; its sort is unchecked against measurements", "r²SCAN": -0.73, "HSE06": -0.69, "PBEsol": -0.7}, {"member": "1", "note": "1s of surface O bonded to 2 Al, and to Zr of the species; its sort is unchecked against measurements", "r²SCAN": -0.24, "HSE06": -0.21, "PBEsol": -0.23}], "agreement": {"margin": 0.1, "all methods": {"on_each_member's_sign": {"agree": 2, "disagree": 0}, "on_each_pair's_order": {"agree": 1, "disagree": 0}}, "HSE06 against r²SCAN": {"on_each_member's_sign": {"agree": 2, "disagree": 0}, "on_each_pair's_order": {"agree": 1, "disagree": 0}, "mean_difference": 0.035, "mean_absolute_difference_as_percent_of_the_mean_size": 7.2, "mean_absolute_difference_in_changes_between_members_as_percent_of_their_mean_size": 2.0}, "PBEsol against r²SCAN": {"on_each_member's_sign": {"agree": 2, "disagree": 0}, "on_each_pair's_order": {"agree": 1, "disagree": 0}, "mean_difference": 0.02, "mean_absolute_difference_as_percent_of_the_mean_size": 4.1, "mean_absolute_difference_in_changes_between_members_as_percent_of_their_mean_size": 4.1}}}]}